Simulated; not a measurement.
{"material": "amorphous SiO₂/largely crystalline HfO₂ with an oxide layer of 50% Ge and 50% Ti", "family": "dipole layers between amorphous silica and largely crystalline hafnia", "design": {"dopant": "Ge", "codopant": "Ti", "share": 50}, "added_cations_1e14_per_cm2": {"Ge": 3.63, "Ti": 3.63}, "method": "Learned potentials made this structure. NEP89 quenched the two films, and PET-MAD relaxed them, and then, with every mass set to 25 u, melted the middle of the stack at 5000 K, held it at 3200 K for 4.5 ps, cooled it to 1400 K in 9 ps and then to 100 K, and relaxed it. r²SCAN at 500 eV (PAW, Γ point, dipole correction) then relaxed it for up to 12 steps, towards 0.12 eV/Å. Atoms tagged 0 stayed where the potentials put them, and those tagged 2 moved as one body. The undoped stacks' and crystalline oxides' values were calculated beforehand in the DFT code, with the same PAW files. A threshold shift is the vacuum step of a blank, which is the same stack with a layer of HfO₂, less this stack's.", "check_against_measurements": "This method missed its check: for six elements, differences between mean shifts were 0.32 V off, where 0.25 was allowed and predicting no change gives 0.44. That supports a large change's direction, and not its size. The other quantities are unchecked. No measured shift was compared for Ge. Measured with Ti alone, in other stacks: about +0.25 V for 1 nm of its oxide (Maeng et al., Applied Physics Letters 96, 082905, 2010).", "limits": "There is no silicon channel, gate metal or fixed charge, and the layer was put at the interface by hand. The potentials have no explicit long-range electrostatics. PET-MAD's energies favour large dipoles more than r²SCAN's do, so it probably exaggerates differences between layers. The slab's free faces can set its gap. The melt's height is fixed by an assumed volume for each oxide, which the added thickness mostly repeats.", "note": "This is one small glass. Its step scatters from glass to glass by 0.6 to 1.2 V, depending on the layer, so only the mean of many is a prediction. A state's shares are as the DFT code divides it among the atoms, and another division would give other shares.", "zero_of_the_shifts": "The blank only adds HfO₂ to HfO₂, which should shift nothing, yet its vacuum step lies 0.26 ± 0.05 V from that of the stack with no layer, for an unknown cause. So the zero of these shifts is unsure by about that much, and those from the blank were mostly more negative than the measured ones. This layer's mean shift is negative from the blank and positive from the stack with no layer, so the calculation doesn't show which way it moves a threshold.", "threshold_shift_of_all_cells_V": {"mean": -0.12, "standard_error": 0.07, "cells": 124, "mean_from_the_stack_with_no_layer": 0.134}, "r2SCAN": {"vacuum_step_hafnia_less_silica_eV": -0.31, "slab_gap_eV": 2.478, "highest_filled_state_shares": {"Si": 0.0, "O": 0.95, "Hf": 0.05, "Ge": 0.0, "Ti": 0.0}, "lowest_empty_state_shares": {"Si": 0.02, "O": 0.2, "Hf": 0.0, "Ge": 0.0, "Ti": 0.77}, "threshold_shift_V": -1.531, "largest_force_left_eV_per_angstrom": 0.111, "dopants": {"Ge": {"effective_coordination_number": 4.17, "oxygen_bond_angstrom": 1.771, "share_of_its_oxygens_on_Si": 0.27, "share_of_its_oxygens_on_Hf": 0.4}, "Ti": {"effective_coordination_number": 4.64, "oxygen_bond_angstrom": 1.889, "share_of_its_oxygens_on_Si": 0.39, "share_of_its_oxygens_on_Hf": 0.5}}, "Si_O_Si_bridges": 41, "oxygens_on_one_Si": 14, "O_O_bonds": 0}, "structure_from_the_learned_potentials": {"cell_angstrom": [10.5, 10.5, 29.0], "elements": "Si O O O O Si Si O O O Si O Si O O Si Si O Si Si O O O O O O O Si O O Si O O O O O O O Si O Si Si O O Si O Si O O O O Si O O O O Si O O O Si O O Si O O Si O O Si Si Si O O O O Hf O O Hf Hf O O O O O Hf O O O O O Hf O O O Hf O O O O O O Hf O O Hf Hf Hf O O O O O Hf O O Hf Hf Hf O O Hf O O Hf O O O O Hf Hf O O Hf O Hf O Hf Hf O Hf Hf O O O Ge O Ge O O O Ti Ti Ti O O Ge O O Ge O O O O O O Ti", "tags": "111110100100100011010101010011010011110010011010100100100001111001011011112111211211121112121122212211112122121221111112222221212122112222122222111111111111111111111111", "positions_angstrom": [[6.928, 1.797, 12.204], [5.765, 5.977, 9.434], [1.296, 1.149, 12.447], [8.899, 8.528, 16.239], [7.209, 0.659, 13.293], [1.683, 9.349, 5.966], [9.621, 7.039, 10.216], [3.358, 4.165, 8.562], [4.925, 0.256, 5.724], [7.865, 6.917, 10.671], [9.61, 0.079, 6.151], [5.833, 0.377, 8.191], [4.083, 1.541, 11.318], [0.012, 7.313, 8.843], [5.95, 8.423, 5.394], [5.747, 9.278, 8.461], [8.541, 2.795, 9.948], [1.658, 4.863, 10.202], [7.364, 8.308, 6.239], [6.404, 9.984, 14.05], [2.105, 6.207, 7.81], [5.947, 5.098, 17.872], [8.967, 1.576, 5.973], [10.098, 3.181, 10.182], [4.511, 8.769, 7.515], [1.609, 9.062, 12.102], [7.072, 8.589, 7.822], [4.584, 9.181, 5.921], [5.418, 8.625, 9.906], [3.424, 0.073, 11.342], [1.116, 0.447, 8.271], [6.598, 3.234, 12.906], [8.209, 4.13, 6.663], [3.106, 8.949, 5.243], [9.879, 8.164, 11.331], [10.19, 8.625, 13.917], [8.163, 1.812, 11.152], [5.394, 6.885, 11.845], [8.014, 2.541, 6.895], [8.266, 6.064, 8.563], [7.282, 5.626, 9.744], [0.682, 6.831, 7.438], [0.907, 7.991, 6.36], [1.0, 6.621, 12.767], [4.937, 7.109, 10.297], [1.533, 2.036, 8.256], [9.903, 9.362, 15.332], [8.243, 2.182, 8.467], [0.757, 9.325, 16.29], [2.145, 10.183, 7.278], [6.48, 2.259, 6.487], [1.81, 10.497, 11.403], [10.131, 0.107, 7.708], [10.202, 5.732, 6.782], [0.668, 4.035, 12.572], [7.892, 6.78, 6.069], [8.597, 5.654, 7.013], [3.987, 2.076, 7.296], [8.492, 9.428, 5.831], [5.671, 1.407, 11.288], [0.375, 4.356, 11.01], [9.851, 5.592, 10.833], [7.543, 4.109, 10.137], [5.31, 1.259, 6.928], [0.48, 10.253, 5.272], [3.601, 2.102, 9.903], [3.064, 2.584, 8.494], [1.201, 0.016, 9.861], [3.438, 6.685, 9.949], [2.675, 5.5, 9.129], [0.433, 8.116, 12.598], [9.545, 1.94, 15.247], [9.997, 5.33, 14.964], [7.051, 4.396, 15.638], [1.967, 9.198, 21.943], [8.734, 10.328, 18.023], [7.176, 8.86, 17.342], [6.56, 10.107, 15.676], [8.966, 9.198, 21.942], [3.916, 9.027, 18.632], [1.9, 6.683, 19.569], [3.718, 8.871, 23.756], [5.703, 7.819, 18.56], [5.492, 10.194, 17.873], [1.111, 2.192, 18.71], [1.963, 1.225, 21.742], [1.979, 2.111, 16.901], [3.416, 3.465, 17.107], [3.411, 5.053, 20.037], [5.466, 3.946, 21.942], [7.203, 5.532, 20.127], [8.967, 3.949, 21.945], [5.295, 6.178, 19.563], [3.632, 8.751, 16.381], [3.716, 1.178, 23.696], [0.215, 6.431, 23.706], [3.718, 10.31, 22.225], [1.138, 4.32, 16.987], [7.217, 6.429, 23.701], [1.968, 3.949, 21.94], [8.455, 2.934, 19.329], [7.15, 0.275, 20.137], [3.702, 7.535, 19.997], [5.365, 1.169, 19.493], [0.219, 3.62, 23.755], [4.5, 5.526, 15.398], [5.466, 7.725, 23.332], [0.216, 10.312, 22.226], [7.527, 3.483, 17.699], [7.215, 3.62, 23.757], [3.922, 2.486, 19.903], [0.216, 8.873, 23.755], [8.964, 1.226, 21.745], [3.934, 10.31, 20.099], [4.417, 0.06, 15.954], [8.944, 2.87, 14.029], [2.259, 4.175, 14.484], [8.918, 1.056, 19.597], [9.1, 6.198, 19.605], [8.966, 7.726, 23.332], [8.968, 6.477, 21.748], [3.718, 6.429, 23.704], [5.466, 2.474, 23.331], [5.464, 1.224, 21.745], [0.216, 1.179, 23.698], [2.211, 3.226, 19.933], [7.215, 8.871, 23.756], [10.484, 10.306, 19.987], [5.464, 6.472, 21.748], [0.108, 7.59, 19.986], [8.966, 2.474, 23.331], [1.966, 7.726, 23.335], [6.07, 2.245, 17.99], [0.482, 5.047, 20.05], [0.217, 5.064, 22.232], [5.467, 9.196, 21.939], [3.717, 5.063, 22.23], [7.217, 1.178, 23.702], [10.238, 8.933, 18.437], [7.217, 5.061, 22.23], [1.965, 6.477, 21.751], [1.967, 2.474, 23.327], [7.218, 10.312, 22.228], [3.716, 3.62, 23.755], [2.931, 6.358, 17.631], [0.662, 2.126, 15.268], [7.666, 4.055, 14.021], [8.436, 7.856, 18.741], [5.976, 5.778, 16.234], [7.048, 8.608, 13.421], [1.9, 8.571, 18.46], [3.102, 1.482, 15.038], [2.011, 7.807, 16.558], [2.961, 4.99, 16.27], [7.062, 7.112, 12.503], [0.36, 6.903, 17.504], [3.564, 2.495, 12.52], [0.991, 5.316, 13.943], [1.835, 6.534, 15.272], [9.37, 0.35, 15.006], [10.318, 5.402, 16.712], [3.12, 0.575, 17.474], [6.632, 7.331, 16.09], [4.811, 10.148, 13.973], [7.72, 5.674, 13.311], [8.833, 2.461, 16.584], [8.912, 5.178, 17.749], [2.167, 2.313, 13.677]]}, "structure_after_r2SCAN": {"cell_angstrom": [10.5, 10.5, 29.0], "elements": "Si O O O O Si Si O O O Si O Si O O Si Si O Si Si O O O O O O O Si O O Si O O O O O O O Si O Si Si O O Si O Si O O O O Si O O O O Si O O O Si O O Si O O Si O O Si Si Si O O O O Hf O O Hf Hf O O O O O Hf O O O O O Hf O O O Hf O O O O O O Hf O O Hf Hf Hf O O O O O Hf O O Hf Hf Hf O O Hf O O Hf O O O O Hf Hf O O Hf O Hf O Hf Hf O Hf Hf O O O Ge O Ge O O O Ti Ti Ti O O Ge O O Ge O O O O O O Ti", "tags": "111110100100100011010101010011010011110010011010100100100001111001011011112111211211121112121122212211112122121221111112222221212122112222122222111111111111111111111111", "positions_angstrom": [[6.947, 1.698, 12.143], [5.776, 5.967, 9.429], [1.348, 1.025, 12.396], [8.918, 8.337, 16.106], [7.218, 0.549, 13.215], [1.683, 9.349, 5.966], [9.616, 7.008, 10.203], [3.358, 4.165, 8.562], [4.925, 0.256, 5.724], [7.869, 6.899, 10.675], [9.61, 0.079, 6.151], [5.833, 0.377, 8.191], [4.128, 1.458, 11.26], [0.012, 7.313, 8.843], [5.95, 8.423, 5.394], [5.747, 9.278, 8.461], [8.546, 2.778, 9.942], [1.648, 4.857, 10.176], [7.364, 8.308, 6.239], [6.471, 9.846, 13.982], [2.105, 6.207, 7.81], [5.985, 4.915, 17.76], [8.967, 1.576, 5.973], [10.106, 3.155, 10.114], [4.511, 8.769, 7.515], [1.709, 8.936, 12.012], [7.072, 8.589, 7.822], [4.584, 9.181, 5.921], [5.434, 8.609, 9.9], [3.475, -0.011, 11.235], [1.116, 0.447, 8.271], [6.611, 3.113, 12.872], [8.209, 4.13, 6.663], [3.106, 8.949, 5.243], [9.929, 8.103, 11.322], [10.346, 8.455, 13.882], [8.2, 1.757, 11.116], [5.412, 6.85, 11.841], [8.014, 2.541, 6.895], [8.266, 6.064, 8.563], [7.289, 5.608, 9.748], [0.682, 6.831, 7.438], [0.907, 7.991, 6.36], [1.096, 6.489, 12.655], [4.951, 7.096, 10.3], [1.533, 2.036, 8.256], [9.951, 9.196, 15.263], [8.243, 2.182, 8.467], [0.782, 9.181, 16.253], [2.145, 10.183, 7.278], [6.48, 2.259, 6.487], [1.864, 10.393, 11.348], [10.131, 0.107, 7.708], [10.202, 5.732, 6.782], [0.659, 3.947, 12.496], [7.892, 6.78, 6.069], [8.597, 5.654, 7.013], [3.987, 2.076, 7.296], [8.492, 9.428, 5.831], [5.715, 1.321, 11.187], [0.366, 4.324, 10.959], [9.824, 5.542, 10.782], [7.544, 4.088, 10.132], [5.31, 1.259, 6.928], [0.48, 10.253, 5.272], [3.605, 2.086, 9.889], [3.064, 2.584, 8.494], [1.214, -0.04, 9.828], [3.45, 6.676, 9.947], [2.675, 5.5, 9.129], [0.541, 7.991, 12.532], [9.583, 1.762, 15.118], [10.037, 5.165, 14.843], [7.118, 4.238, 15.551], [2.005, 8.97, 21.832], [8.781, 10.126, 17.907], [7.223, 8.67, 17.257], [6.618, 9.963, 15.601], [9.004, 8.97, 21.831], [3.961, 8.802, 18.536], [1.947, 6.469, 19.489], [3.755, 8.644, 23.645], [5.762, 7.615, 18.475], [5.519, 9.995, 17.767], [1.158, 1.984, 18.597], [2.001, 0.998, 21.631], [2.01, 1.902, 16.81], [3.438, 3.268, 17.033], [3.452, 4.836, 19.916], [5.504, 3.719, 21.831], [7.246, 5.287, 20.006], [9.005, 3.722, 21.834], [5.34, 5.967, 19.463], [3.661, 8.553, 16.278], [3.754, 0.951, 23.585], [0.253, 6.204, 23.595], [3.756, 10.083, 22.114], [1.166, 4.145, 16.863], [7.254, 6.202, 23.59], [2.005, 3.722, 21.829], [8.591, 2.733, 19.188], [7.187, 0.053, 20.024], [3.749, 7.315, 19.895], [5.404, 0.951, 19.405], [0.257, 3.392, 23.644], [4.544, 5.306, 15.29], [5.504, 7.498, 23.221], [0.253, 10.085, 22.115], [7.587, 3.294, 17.613], [7.253, 3.392, 23.646], [3.958, 2.265, 19.822], [0.253, 8.646, 23.644], [9.002, 0.998, 21.634], [3.976, 10.087, 19.989], [4.464, -0.146, 15.868], [8.998, 2.7, 13.898], [2.298, 4.004, 14.386], [8.952, 0.838, 19.493], [9.139, 5.986, 19.506], [9.004, 7.498, 23.221], [9.005, 6.25, 21.637], [3.756, 6.202, 23.593], [5.504, 2.247, 23.22], [5.502, 0.997, 21.634], [0.254, 0.952, 23.587], [2.258, 3.016, 19.829], [7.252, 8.644, 23.645], [10.52, 10.096, 19.879], [5.502, 6.245, 21.637], [0.152, 7.368, 19.872], [9.004, 2.247, 23.22], [2.003, 7.499, 23.224], [6.143, 2.059, 17.943], [0.525, 4.832, 19.931], [0.255, 4.837, 22.122], [5.505, 8.969, 21.828], [3.755, 4.836, 22.119], [7.255, 0.951, 23.591], [10.285, 8.726, 18.344], [7.255, 4.834, 22.119], [2.003, 6.25, 21.64], [2.004, 2.247, 23.216], [7.256, 10.085, 22.117], [3.754, 3.393, 23.644], [2.979, 6.172, 17.511], [0.7, 1.94, 15.172], [7.744, 3.91, 13.942], [8.484, 7.648, 18.628], [6.015, 5.594, 16.129], [7.217, 8.514, 13.372], [1.948, 8.348, 18.361], [3.163, 1.303, 14.944], [2.042, 7.621, 16.462], [3.002, 4.789, 16.181], [7.084, 6.997, 12.511], [0.397, 6.734, 17.348], [3.638, 2.383, 12.486], [1.049, 5.188, 13.854], [1.886, 6.36, 15.151], [9.415, 0.169, 14.87], [10.344, 5.229, 16.591], [3.166, 0.383, 17.368], [6.634, 7.162, 15.964], [4.873, 9.927, 13.882], [7.782, 5.521, 13.213], [8.839, 2.269, 16.439], [8.952, 5.0, 17.635], [2.235, 2.159, 13.633]]}, "run_times": ["melt and quench of 2 cells with the learned potential PET-MAD, 64 runs (168 atoms): 2,103 to 5,665 s each on 4 vCPUs (AMD EPYC, Intel Xeon).", "r²SCAN relaxation, 126 runs (168 atoms): 106 to 608 s each on 16 vCPUs (AMD EPYC, Intel Xeon).", "HSE06 single point, 4 runs (168 atoms): 455 to 755 s each on 16 vCPUs (AMD EPYC)."]}